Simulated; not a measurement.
{"material": "amorphous Si₇₁C₂₃O₆ at 2.424 g/cm³", "nominal_atomic_percent": {"C": 23.0, "O": 6.0, "Si": 71.0}, "how_its_cells_were_made": "Learned potentials (NEPs) cooled 6 melts of about 100 atoms (starting temperature 3100 to 3600 K) at 6.8 to 120 K/ps, at the stated density. Of several coolings of each, the amorphous one of lowest energy was annealed by the learned potential PET-MAD. The amorphous ones were 6 from the NEP fitted to PBEsol. VASP, in r²SCAN+rVV10 without spin, then relaxed each glass's atoms at 0 K. Springs hindered gas molecules from forming while it was hot, and O from bonding to C or H. The density is an input. So fast a quench leaves far more dangling bonds than a real film has, and the composition may really crystallise or unmix.", "cell": "Number 6 of 6. One cell's values scatter about the glass's.", "atoms_in_the_cell": {"C": 23, "O": 6, "Si": 71}, "structure": {"method": "A learned potential's quench, last relaxed in r²SCAN+rVV10 by our DFT code.", "cubic_cell_side_angstrom": 11.747, "positions_angstrom": {"C": [[6.7, 9.2, 1.56], [7.53, 3.76, 11.0], [8.47, 7.06, 3.19], [8.12, 6.83, 6.4], [5.86, 1.88, 9.95], [7.46, 9.48, 4.56], [5.51, 11.51, 3.48], [1.16, 9.33, 0.53], [1.32, 4.44, 1.68], [5.65, 6.37, 2.17], [8.95, 1.43, 9.34], [8.6, 11.59, 2.71], [11.6, 11.63, 1.95], [10.33, 5.05, 0.21], [7.91, 4.38, 1.9], [9.75, 9.12, 1.18], [7.94, 11.26, 11.37], [9.64, 1.99, 0.59], [10.62, 9.23, 4.04], [6.94, 2.02, 4.44], [7.88, 6.91, 0.03], [10.64, 11.02, 10.78], [6.58, 1.65, 1.23]], "O": [[10.37, 4.46, 3.13], [4.87, 8.85, 3.62], [7.4, 3.37, 8.06], [11.14, 6.78, 2.34], [4.91, 11.65, 11.64], [5.99, 6.98, 4.83]], "Si": [[6.64, 7.25, 10.36], [6.13, 9.8, 3.25], [8.66, 11.56, 8.28], [6.69, 10.01, 8.08], [6.93, 0.87, 2.87], [6.35, 0.62, 11.41], [7.75, 7.79, 8.15], [9.83, 7.17, 7.2], [1.56, 1.52, 6.41], [4.79, 5.79, 10.31], [0.42, 11.41, 5.69], [11.28, 5.21, 1.82], [2.26, 2.94, 9.71], [2.5, 7.39, 3.44], [8.73, 5.17, 3.38], [4.17, 10.39, 10.87], [0.55, 9.83, 7.49], [2.66, 8.73, 7.7], [7.96, 2.81, 0.86], [9.33, 8.07, 11.36], [7.22, 7.37, 1.77], [8.06, 5.06, 5.72], [7.5, 2.6, 9.5], [8.22, 10.31, 1.25], [1.61, 5.07, 8.58], [11.21, 10.21, 0.68], [6.1, 4.57, 2.46], [10.12, 1.03, 2.18], [6.22, 3.86, 4.68], [5.58, 3.57, 10.9], [11.25, 8.42, 5.78], [10.48, 2.77, 3.92], [0.78, 3.28, 5.08], [9.65, 0.02, 6.06], [3.83, 3.93, 5.13], [1.35, 0.79, 0.98], [1.3, 7.54, 11.52], [2.2, 3.51, 3.24], [1.19, 3.06, 0.17], [0.31, 11.2, 9.51], [0.31, 10.49, 3.49], [10.99, 6.5, 10.79], [5.42, 8.73, 0.12], [8.79, 3.41, 7.11], [5.75, 0.68, 5.15], [10.96, 5.54, 8.67], [2.71, 6.97, 9.52], [4.35, 10.56, 8.53], [10.32, 2.84, 8.89], [3.58, 11.39, 3.42], [3.14, 1.63, 2.27], [8.42, 5.16, 0.21], [4.34, 1.5, 8.82], [7.03, 10.64, 5.96], [2.22, 6.15, 1.46], [5.02, 2.8, 1.31], [3.95, 1.83, 6.39], [8.67, 2.04, 5.27], [9.04, 10.13, 10.15], [9.06, 10.4, 4.2], [7.54, 7.64, 4.82], [10.71, 3.29, 11.33], [4.45, 6.61, 0.75], [1.91, 10.73, 11.23], [10.05, 8.01, 2.71], [0.62, 1.67, 8.6], [2.14, 9.53, 2.35], [9.38, 0.68, 11.02], [1.96, 5.09, 6.25], [4.85, 7.21, 3.65], [1.71, 7.4, 5.68]]}}, "density": {"method": "It's an input.", "g_per_cm3": 2.42}, "pressure": {"method": "The static pressure at that density, in r²SCAN+rVV10 by our DFT code.", "known_error": "It was within 1.5 GPa of VASP's in 19 films. It depends on the quench, and isn't a prediction of a deposited film's stress.", "gpa": -5.0}, "thermal_conductivity": {"method": "Calculated by the harmonic theory of Allen and Feldman, in r²SCAN+rVV10 without spin, by our plane-wave PAW DFT code. That relaxed the cell's atoms again at its volume, to 0.003 eV/Å, and found its force constants by perturbation theory, at 500 eV and the k-point (¼, ¼, ¼). They were interpolated to 4×4×4 wavevectors. The long-ranged forces of the Born charges are left out in this cell, where the filled and empty levels at that k-point, which may be a defect's, lie within 0.5 eV, and the levels there are smeared by 0.05 eV. A mode's diffusivity sums its couplings to the others by the heat flux, and we gave that sum's delta function a Gaussian's standard deviation of 1.3 meV, which is four spacings of the lower half of the modes. The modes have Bose–Einstein statistics, and the structure is frozen at every temperature. Anharmonicity, the long free paths of sound waves, any electrons' heat and a film's interfaces are left out.", "known_error": "It failed its check, and can read far too low. For 17 films of silicon nitride, silicon and carbon at room temperature, it gave a median 0.7 of the measured value, and 0.4 to 1.0 for eight in ten. It told them apart no better than one constant does. Hydrogenated silicon came out at a third of the measured value, and a bulk diamond-like carbon at under a tenth. Three carbon films read 0.8 to 1.5 at room temperature, and 0.4 to 0.9 at 100 K.", "cautions": ["Some of these results are doubtful; see the notes after them."], "at_300_k_w_per_m_k": 0.796, "along_x_y_and_z_at_300_k_w_per_m_k": [0.729, 0.915, 0.743], "by_temperature_w_per_m_k": {"100 K": 0.419, "150 K": 0.588, "200 K": 0.691, "250 K": 0.754, "300 K": 0.796, "400 K": 0.843, "500 K": 0.867, "600 K": 0.881}, "notes_on_the_results": {"cautions": ["In this cell, halving or doubling the Gaussian changes the value at 100 K by 18%."]}}, "run_times": ["r²SCAN+rVV10 relaxation, perturbation theory and Allen–Feldman sums in our DFT code (100 atoms): 578 s on 16 vCPUs (AMD EPYC)."]}